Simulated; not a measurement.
{"formula": "Li2HgO2", "space_group": "I4/mmm", "property": "orbital make-up of the electronic states", "method": {"name": "r²SCAN, with Löwdin's projections of the states", "program": "our DFT code", "known_error": "In our tests on 61 crystals, our DFT code and VASP agreed within 0.05 eV on a centre and 1 point on a share nine times in ten, but another choice of orbitals often changes a share by 10 to 60% of itself, and typically moves a centre by 0.1 eV, or by 0.3 for an early metal's d and 0.7 for a metal's p."}, "notes": ["Our DFT code projects the states on free atoms' orbitals, made orthogonal by Löwdin's method, and our own script averages over energy, so counts and shares are approximate.", "A shell's centre is the mean energy of the middle 80% of its filled states, over all its element's atoms, and its marks are the means around their 10% and 90% points. Its count includes its share of the bonds, so a formally empty shell has one too.", "What a shell has below the lowest energy that is counted, as in the 2s bands of N, O and F, is left out, so its count can be short.", "Energies are from the valence-band top, and states are counted down to −12 eV, or −17 for Hg 5d. A shell may have gaps between its marks, so its centre is a mean and needn't be a level. Weight in a distant band can pull a mark far out, and the centre too.", "The shares of the highest filled and the lowest empty state are means over any states that are degenerate with them. Those within 0.3 eV can differ, since a flatter band nearby can outweigh that state.", "These states are calculated without spin–orbit coupling, which would split Hg 5d.", "The remaining notes are on the crystal's structure and ground state.", "The gap in r²SCAN is typically 20 to 30% too narrow, by our tests."], "caution": "Some of these results are doubtful; see the notes after them.", "values": {"filled_shells": {"Hg 5d": {"electrons_per_atom": 9.6, "centre_eV": -7.2, "lower_mark_eV": -7.9, "upper_mark_eV": -5.5}, "O 2p": {"electrons_per_atom": 5.2, "centre_eV": -1.93, "lower_mark_eV": -5.0, "upper_mark_eV": -0.5}}, "shares_within_0.3_eV_of_the_valence_band_top_percent": {"O 2p": 94, "Hg 5d": 5, "the rest": 1}, "shares_within_0.3_eV_of_the_conduction_band_bottom_percent": {"O 2p": 21, "Hg 5d": 1, "the rest": 78}, "shares_of_the_highest_filled_state_percent": {"O 2p": 95, "Hg 5d": 5, "the rest": 1}, "shares_of_the_lowest_empty_state_percent": {"O 2p": 20, "Hg 5d": 1, "the rest": 79}}, "structure": {"cell": {"a": 3.033, "c": 12.555}, "sites": [["Li", "4e", 0, 0, 0.3116], ["Hg", "2a", 0, 0, 0], ["O", "4e", 0, 0, 0.1579]], "relaxed_in": "r²SCAN", "starting_structure": "a calculated one from the Materials Project"}, "ground_state": {"method": "r²SCAN", "program": "our DFT code", "energy_above_hull_meV_per_atom": 121, "magnetic_order": "none"}, "notes_on_the_results": {"notes": ["The rest of the states lies in shells that aren't named, such as most elements' outer s, or in no orbital, as between the atoms. At the conduction-band bottom it is so large that the named shells are a poor description. Most metals' empty p shells aren't projected on, so their neighbours' counts and shares take in part of that weight.", "The remaining notes are on the crystal's structure and ground state.", "The crystal lies 121 meV per atom above another structure of this formula, one from our own calculations in space group I4/mmm too but with its atoms arranged differently."]}, "run_times": {"this_property": ["Our DFT code, r²SCAN single point with density of states (5 atoms, 9×9×9 k-mesh, 19×19×19 k-mesh for the density of states): 9 s on 4 vCPUs (AMD EPYC)."]}}